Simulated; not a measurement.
{"formula": "LiNpBr5", "space_group": "C2/c", "property": "orbital make-up of the electronic states", "method": {"name": "r²SCAN+U (U = 1 eV on Np), with Löwdin's projections of the states", "program": "dft", "known_error": "We haven't tested it with a U on an f shell, and without a U another choice of orbitals often changes a share by 10 to 60% of itself, and typically moves a centre by 0.1 eV, or by 0.3 for an early metal's d and 0.7 for a metal's p."}, "notes": ["The DFT code projects the states on free atoms' orbitals, made orthogonal by Löwdin's method, and our own script averages over energy, so counts and shares are approximate.", "A shell's centre is the mean energy of the middle 80% of its filled states, over all its element's atoms, and its marks are the means around their 10% and 90% points. Its count includes its share of the bonds, so a formally empty shell has one too.", "Energies are from the valence-band top, and states are counted down to −12 eV, or −17 for Np 6d and Br 4p. A shell may have gaps between its marks, so its centre is a mean and needn't be a level. Weight in a distant band can pull a mark far out, and the centre too.", "The U lowers the filled states of the shell that it acts on and raises the empty ones, so these figures depend on its size.", "In reality the 5f states of Np are much changed by spin–orbit coupling and by correlation, which are left out, so their figures are only a rough guide.", "The shares of the highest filled and the lowest empty state are means over any states that are degenerate with them. Those within 0.3 eV can differ, since a flatter band nearby can outweigh that state.", "The rest of the states lies in shells that aren't named, such as most elements' outer s, or in no orbital, as between the atoms. Most metals' empty p shells aren't projected on, so their neighbours' counts and shares take in part of that weight.", "The d shell of Np is wide enough to take in part of the neighbours' states, so its weight in the filled states can be too high.", "These states are calculated without spin–orbit coupling, which would split Br 4p.", "The remaining notes are on the crystal's structure and ground state.", "The ground state's moments on neptunium are the spins alone, without the orbital moments that spin–orbit coupling brings. The real moments on neptunium, and their order, may be quite different, or they may vanish.", "With spin–orbit coupling a gap in r²SCAN+U is usually too narrow, so it needn't be nearer the real one than the gap without.", "r²SCAN+U can choose the wrong magnetic order, or give one to a crystal that really has none."], "caution": "The crystal's structure or ground state is in some doubt; see the notes after the results.", "structure": {"cell": {"a": 10.738, "b": 10.093, "c": 10.635, "beta": 118.23}, "sites": [["Li", "4e", 0, 0.1314, 0.25], ["Np", "4c", 0.25, 0.25, 0], ["Br", "4e", 0, 0.67, 0.25], ["Br", "8f", 0.1173, 0.3015, 0.1598], ["Br", "8f", 0.1711, 0.011, 0.473]], "relaxed_in": "r²SCAN+U (U = 1 eV on Np)", "starting_structure": "a calculated one from the Alexandria database"}, "values": {"filled_shells": {"Np 6d": {"electrons_per_atom": 2.2, "centre_eV": null, "lower_mark_eV": null, "upper_mark_eV": -1.1}, "Np 5f": {"electrons_per_atom": 3.8, "centre_eV": -1.06, "lower_mark_eV": -1.7, "upper_mark_eV": -0.2}, "Br 4p": {"electrons_per_atom": 5.3, "centre_eV": -1.23, "lower_mark_eV": -2.4, "upper_mark_eV": -0.3}}, "shares_within_0.3_eV_of_the_valence_band_top_percent": {"Br 4p": 85, "Np 5f": 14, "the rest": 1}, "shares_within_0.3_eV_of_the_conduction_band_bottom_percent": {"Np 5f": 83, "Br 4p": 15, "the rest": 2}, "shares_of_the_highest_filled_state_percent": {"Br 4p": 78, "Np 5f": 21, "the rest": 1}, "shares_of_the_lowest_empty_state_percent": {"Np 5f": 86, "Br 4p": 11, "the rest": 2}}, "ground_state": {"method": "r²SCAN+U", "program": "dft", "energy_above_hull_meV_per_atom": 40, "magnetic_order": "antiferromagnetic", "kind_of_order_is_decided_in_this_method": false}, "notes_on_the_results": {"notes": ["Part of Np 6d lies far down, among the s bands, which pull its lower mark down to −13.5 eV, and can pull its centre too, which comes out at −3.54 eV, so neither is given as a value.", "The remaining notes are on the crystal's structure and ground state.", "The magnetic order is undecided, since the lowest states are too close to rank with confidence.", "The gap depends on the order: in r²SCAN+U and on the same k-points, another state, with a net moment of 3.0 μB per formula unit, has a gap that is 0.23 eV narrower.", "The electrons with a U may settle in several states, and this is the lowest that a search found in this cell."]}, "run_times": {"this_property": ["r²SCAN+U single point with density of states (14 atoms, 48 k-points, 384-point k-mesh for the density of states, spin-polarised): 3.1 min on 16 vCPUs (Intel Xeon)."]}}